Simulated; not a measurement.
{"formula": "AgCoIrF6", "space_group": "P-31c", "property": "refractive index and optical absorption", "method": {"name": "r²SCAN+U by independent particles, moved to HSE06's gap, without excitons, local fields, phonons or spin–orbit coupling", "program": "dft", "known_error": "We have no test on magnets, and in our tests on 54 other crystals with direct gaps over 1.2 eV, it missed the refractive index measured below the gap by 3% on average."}, "notes": ["In a magnet one shift for all transitions is crude, and those within an ion's own shell, which colour many such crystals, are missing. If p, d or f levels of Ir form a band edge, spin–orbit coupling mixes them, which can brighten a weak or forbidden transition, though not one that parity forbids.", "Spin–orbit coupling, which is left out, narrows the band gap by an estimated 0.32 eV, and may move the onsets by as much.", "The onsets share the error of HSE06's gap. In our tests on 44 magnetic insulators of 3d metals, HSE06 missed the measured gap, mostly an edge of absorption, by 0.7 eV on average, and was usually too wide.", "The remaining notes are on the crystal's structure and ground state.", "In our tests on five chlorides and bromides, the gap in r²SCAN with a U was up to 1.5 eV too narrow. We have tested no fluoride, whose gap may be several eV too narrow.", "With spin–orbit coupling a gap in r²SCAN+U is usually too narrow, so it needn't be nearer the real one than the gap without.", "r²SCAN+U can choose the wrong magnetic order, or give one to a crystal that really has none."], "caution": "The crystal's structure or ground state is in some doubt; see the notes after the results.", "values": {"refractive_index_at_long_wavelengths": 1.65, "electronic_permittivity": 2.71, "refractive_index_at_589_nm": 1.67, "refractive_index_at_589_nm_by_polarisation": {"across c": 1.69, "along c": 1.64}, "birefringence_at_long_wavelengths": 0.041, "birefringence_at_589_nm": 0.043, "abbe_number": 37, "onset_of_direct_absorption_at_1_per_μm_eV": 4.27, "onset_above_band_gap_eV": 0.45, "onset_of_direct_absorption_at_10_per_μm_eV": 5.22, "direct_absorption_at_589_nm_per_μm": 0, "efficiency_of_an_ideal_solar_cell_0.5_μm_thick_by_direct_absorption_percent": 0.0}, "structure": {"cell": {"a": 5.429, "c": 10.118}, "sites": [["Ag", "2b", 0, 0, 0], ["Co", "2c", "1/3", "2/3", 0.25], ["Ir", "2d", "2/3", "1/3", 0.25], ["F", "12i", 0.005, 0.3572, 0.6478]], "relaxed_in": "r²SCAN+U (U = 2.3 eV on Co)", "starting_structure": "a calculated one from the Alexandria database"}, "ground_state": {"method": "r²SCAN+U", "program": "dft", "energy_above_hull_meV_per_atom": 53, "magnetic_order": "antiferromagnetic", "kind_of_order_is_decided_in_this_method": false}, "notes_on_the_results": {"notes": ["Every transition is moved up by 1.52 eV, which makes the least direct gap 3.82 eV, as in HSE06. That is also its band gap.", "The transition across r²SCAN+U's least direct gap, at Γ, is forbidden or nearly so: its Kane energy 2|p|²/m is under 0.01 eV. No transition at that point up to 3.0 eV higher has a mean Kane energy of 1 eV.", "Direct absorption that is under 1 per μm, but can still matter in a thick piece, begins at the least direct gap of 3.82 eV.", "The polarisations' onsets lie close together: their spread, from where one reaches 1 per μm to where all do, is 0.01 eV.", "Up to 11 eV, the mean ε₂, smoothed by 0.1 eV, has 6 peaks, of which the lowest in energy and the most prominent are 0.64 at 4.6 eV, 1.5 at 5.5 eV, 4.1 at 9.6 eV and 4.1 at 10.1 eV.", "The remaining notes are on the crystal's structure and ground state.", "The magnetic order is undecided, since the lowest states are too close to rank with confidence.", "The gap depends on the order: in r²SCAN+U and on the same k-points, another state, with a net moment of 3.0 μB per formula unit, has a gap that is 0.07 eV narrower."]}, "run_times": {"this_property": ["HSE06 single point with band energies (18 atoms, 32 k-points, bands at 1 k-point, spin-polarised): 54 s on 16 vCPUs (AMD EPYC).", "r²SCAN+U single point with independent-particle optics (18 atoms, 196 k-points, 171 bands, k·p interpolation between the k-points, spin-polarised): 68 s on 16 vCPUs (AMD EPYC).", "r²SCAN+U single point with independent-particle optics (18 atoms, 196 k-points, 1 k-point for the optics, 47 empty bands, spin-polarised): 46 s on 16 vCPUs (AMD EPYC).", "Together these used 45 vCPU-minutes."]}}